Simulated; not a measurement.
{"step": "RuH(PF3)* → RuH* + PF3*", "face": "RuAl(100)", "about": "Part of a network of reactions for the thermal atomic layer deposition of RuAl on itself. The slab was cut from the crystal at rev-vdW-DF2's lattice (a = 2.993 Å), and is 8.8 Å thick, with its lowest 57% of atoms held and Al outermost. In rev-vdW-DF2 it had the lowest surface energy of 8 endings of 5 low-index faces that aren't polar, each in its smallest cell, at chemical potentials midway between those of the film's equilibria with its two neighbouring solids. In rev-vdW-DF2's tests of this slab with Cl, CO and an adatom, a finer k-mesh than the energies' moved an energy of adsorption by up to 0.02 eV (0.9%), a wider cell (where the site was the same) by 0.02 eV (0.9%), and more held layers by 0.02 eV (1.2%), where the percentages are of those energies' mean size.", "method": "Plane-wave PAW DFT in our DFT code. rev-vdW-DF2 made the structures and vibrations, from starts that learned potentials proposed, and r²SCAN+rVV10, optB88-vdW and RPBE are single points on those structures. optB88-vdW is close kin to rev-vdW-DF2, so their agreement shows little, and RPBE has no dispersion, so it binds large fragments too weakly. A star marks what is adsorbed. Each fragment is alone in its cell on a clean face, where a film that grows is crowded and rough. Energies are electronic, with no zero-point energy unless they say so. The slab is Al48Ru36, with its lowest 48 atoms held, in a cell of 1.07 nm² by 27.5 Å, with a dipole correction. Its k-mesh is 2×2 shifted for structures and 3×3 for energies, which are extrapolated from a Gaussian smearing of 0.2 eV. Each energy had a search for lower electronic states. rev-vdW-DF2's also tested for a magnet, and the other methods have spin only where it found one. Wavenumbers are with the slab held still, so by the reduced mass the stretch of a bond to one of its atoms is too low, by up to about half where that atom is much the lighter. Reactants and products are each at their lowest found, and apart, from runs that aren't among those timed here. Atoms count as bonded within 1.22 times the sum of their covalent radii plus 0.1 Å, and hollows of different stacking aren't told apart.", "search": "The learned potential PET-MAD began 18 scans and 40 guesses with the bonds half made, and refined the lowest, which it also tried at 24 other places. Another learned potential climbed from 32 copies of the lowest tops. DFT tried 3 of the lowest paths, and a lower one may exist. Moves between sites and conformers are taken to be faster than the step. One calculator jumped between all these structures, which is the likely cause of any warning on its trajectory's energy.", "known_errors": ["Against 15 barriers of small molecules on Ru, Rh, Ir and NiAl, derived from measurements (three are those of functionals that match molecular beams, one of them RPBE), the mean absolute error was 0.41 eV (46% of the mean size) in rev-vdW-DF2, 0.50 (55%) in r²SCAN+rVV10, 0.35 (39%) in optB88-vdW and 0.16 (18%) in RPBE. On average rev-vdW-DF2 put the 7 from the gas 0.56 eV (77%) too low, the 5 splittings on the surface 0.29 eV (31%) too low and the 3 recombinations 0.28 eV (22%) too high. In rev-vdW-DF2, 29 differences between them of over 0.2 eV (0.87 on average) were 58% off, and 86% had the right sign. So rev-vdW-DF2 missed our pass mark (0.2 eV and 25%, with differences under 50% off and 85% right in sign). RPBE met it. Trends between faces are barely tested. No measured case had a halogen, a precursor or a large ligand, or was on Mo or a silicide.", "In all 26 whole reactions that were checked against tabulated enthalpies (of metal halides, carbonyls and RuO₄), all four methods put the way from the gaseous precursor to the film too far uphill, by a mean 1.6 to 1.9 eV a molecule (47% to 57% of the mean size). Their spread doesn't show this error, and how it's shared among the steps is unknown.", "A random 162 steps were searched again on PET-MAD alone, about three times as hard and from another seed. In rev-vdW-DF2 its top was over 0.1 eV lower (about 14% of a typical barrier) in 24, and that much higher in 11. Only 10 of the lower ones were converged saddles that lead to the products, and those were at most 0.5 eV lower.", "As a test of the program alone, VASP made r²SCAN+rVV10 single points on the same structures for 1099 steps of smaller fragments without spin. Its barriers differed from our DFT code's by a mean 0.004 eV (0.6% of their mean size), and by at most 0.03."], "outcome": "The top is a saddle that was converged on DFT's forces, with a negative curvature along its mode. DFT relaxations from its two sides gave the structures before and after it. Those could stop at 0.05 eV/Å, so either may be a shelf and no true minimum.", "top_above_the_reactants_eV": {"rev-vdW-DF2": 1.77, "r²SCAN+rVV10": 1.97, "optB88-vdW": 1.7, "RPBE": 1.75, "range": "0.27 eV, 15% of their mean size (0.27 eV without RPBE)"}, "rates": {"about": "By transition-state theory, at kT/h over the highest in free energy of the top and the two sides, with no tunnelling, diffusion or count of equivalent paths. Where two fragments meet, a constant is per site, and is to be multiplied by both coverages. The adsorbate's atoms vibrate harmonically on a rigid slab, with imaginary modes and those under 50 cm⁻¹ raised to that, which understates the entropy of what is loosely bound.", "°C": [200, 300, 400], "forward": {"rev-vdW-DF2_zero_point_change_to_the_top_eV": -0.05, "rev-vdW-DF2_prefactor_over_the_top_at_300_°C_per_s": "2.6e+13", "log10_rate_constant_per_s": {"rev-vdW-DF2": [-5.0, -1.7, 0.5], "r²SCAN+rVV10": [-7.2, -3.5, -1.0], "optB88-vdW": [-4.3, -1.2, 1.0], "RPBE": [-4.7, -1.5, 0.7], "range": [2.9, 2.3, 2.0], "range_without_RPBE": [2.9, 2.3, 2.0]}}, "backward": {"rev-vdW-DF2_zero_point_change_to_the_top_eV": 0.04, "rev-vdW-DF2_prefactor_over_the_top_at_300_°C_per_s": "1.2e+13", "log10_rate_constant_per_s": {"rev-vdW-DF2": [-2.7, 0.0, 1.9], "r²SCAN+rVV10": [-0.4, 1.9, 3.6], "optB88-vdW": [-3.6, -0.7, 1.3], "RPBE": [-1.4, 1.1, 2.9], "range": [3.2, 2.6, 2.3], "range_without_RPBE": [3.2, 2.6, 2.3]}}}, "in_rev-vdW-DF2": {"apart": {"RuH(PF3)*": "Ru to 4 Al and 1 Ru", "RuH*": "Ru to 4 Al and 1 Ru", "PF3*": "P to 4 Al; F to 1 Al (×2)"}, "along_the_path": {"before": {"eV_against_the_top_on_the_structures_mesh": -1.74, "parting_Ru1–P3_Å": 2.17, "bonded": "Ru to 4 Al and 1 Ru"}, "top": {"eV_against_the_top_on_the_structures_mesh": 0.0, "parting_Ru1–P3_Å": 3.64, "bonded": "Ru to 4 Al and 1 Ru; P to 1 Al; H to 1 Al"}, "after": {"eV_against_the_top_on_the_structures_mesh": -0.19, "parting_Ru1–P3_Å": 4.76, "bonded": "Ru to 4 Al and 1 Ru; P to 1 Al"}}, "at_the_top": {"bonds_to_the_slab_Å": {"Ru1–Al(s)": [2.45, 2.48, 2.53, 2.55], "Ru1–Ru(s)": [2.98], "P3–Al(s)": [2.94], "H6–Al(s)": [2.03]}, "own_bonds_Å": {"F2–P3": 1.6, "P3–F4": 1.6, "P3–F5": 1.6, "Ru1–H6": 1.65}, "bader_charge_e": -2.17, "bader_charges_e": {"Ru1": -1.52, "F2": -0.8, "P3": 2.14, "F4": -0.8, "F5": -0.82, "H6": -0.38}, "work_function_eV": {"clean": 3.36, "with_it": 4.15}, "d_band_centre_of_the_bonded_atoms_when_clean_eV": -1.24, "largest_move_of_a_slab_atom_Å": 0.19, "wavenumbers_cm-1": "50i 21 35 50 60 94 104 119 174 296 301 325 439 588 742 754 766 1723", "structure_Å": "Ru1 0.00 0.00 1.55; F2 -2.23 -1.17 3.78; P3 -2.54 -2.33 2.72; F4 -3.56 -3.13 3.67; F5 -1.26 -3.24 3.01; H6 1.49 -0.67 1.82; Ru(s) 0.12 -0.08 -1.43; Al(s) -0.22 1.96 0.10; Al(s) 2.08 0.30 0.14; Al(s) -1.90 -0.58 0.07; Al(s) 0.48 -2.04 0.10; Al(s) -3.57 -2.97 0.04"}}, "run_times": ["a search for a fragment's poses with the learned potential PET-MAD (90 atoms): 640 s on 16 vCPUs (AMD EPYC).", "a search for a step's saddles with the learned potential PET-MAD (90 atoms): 1,309 s on 16 vCPUs (AMD EPYC).", "rev-vdW-DF2 search for a saddle and its ends in our DFT code, with the learned potential PET-MAD choosing the steps, 2 runs (90 atoms): 462 to 928 s each on 16 vCPUs (AMD EPYC).", "rev-vdW-DF2 relaxation of a slab in our DFT code (84 atoms): 28 s on 16 vCPUs (AMD EPYC).", "rev-vdW-DF2 single point on a slab in our DFT code, with a search for lower electronic states, 3 runs (84 to 90 atoms): 16 to 379 s each on 16 vCPUs (AMD EPYC, Intel Xeon).", "r²SCAN+rVV10 single point on a slab in our DFT code, with a search for lower electronic states, 2 runs (84 to 90 atoms): 105 to 131 s each on 16 vCPUs (AMD EPYC).", "optB88-vdW single point on a slab in our DFT code, with a search for lower electronic states, 2 runs (84 to 90 atoms): 30 to 48 s each on 16 vCPUs (AMD EPYC).", "RPBE single point on a slab in our DFT code, with a search for lower electronic states, 2 runs (84 to 90 atoms): 25 to 43 s each on 16 vCPUs (AMD EPYC).", "searches for saddles and their ends with a learned potential, and not DFT (90 atoms): 13 s on one shared H100.", "rev-vdW-DF2 force constants of an adsorbate by finite differences in our DFT code (90 atoms): 934 s on 16 vCPUs (AMD EPYC)."]}